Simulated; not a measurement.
{"title": "The resistivity that dilute C adds to NiSi", "method": "Plane-wave PAW DFT in our DFT code, at 570 eV with a Fermi–Dirac smearing of 0.1 eV. In a small cell of 64 sites, r²SCAN relaxed each defect from one or more shaken starts with no symmetry, and the lowest end was searched for lower electronic and magnetic states in each functional but LAK, which is run without spin, and only where r²SCAN finds no moment. A moment that gains under 0.01 eV is dropped. That form, and up to two within 0.2 eV of it, were then relaxed with their symmetry held in a large cell of 192 sites at the crystal's own lattice, which chose between them. The resistivity is that of a lone defect in the infinite metal, to all orders in the large cell's self-consistent potential (on 3×3×3 k-points), and is averaged over its equivalent sites and orientations. One at.% is one defect for each 100 of the crystal's atoms. PBEsol, RPBE and LAK take the same structure, scaled to their own volume of the crystal. It's the cold, dilute limit, with no phonons, clusters or Kondo effect, and with no spin–orbit coupling unless that is named.", "our tests": "In our r²SCAN tests on about ten symmetric defects in six good metals, a denser mesh or a smearing of 0.04 eV changed the resistivity by at most 2%, and a cell of half the size by at most 4% (or 5% for one very weak scatterer). On 28 impurities' places, about twice as many fresh starts of the same kinds found nothing lower by more than about 0.01 eV, but other kinds of start often did. The functionals' spread is no bound on the error. Every guest between the sites also had a separate search, which began with it in a host atom's place. That found a lower form for about one in twelve, all in compounds, and their records give that form or tell of it. About half of all the guests between the sites also had a wider search in VASP, which led to a form lower than ours for about 4% of them, so some of the rest probably have one too. Where H, B, C, N, O, F, P, S, Cl or Ar stands for a host atom, it was also searched from farther off that site. That found a lower form or pair at about one site in five, as their records say. Other guests had that search only in a few roomy hosts. About 600 of the searched sites also had a wider search in VASP, which led to a still lower form or pair at about 4% of them, so some of the rest probably have one too.", "lab check": "This method passed its lab check on elemental metals. The main method differed from the measured residual resistivities of 67 solutes and vacancies, in 12 elemental metals, by 30% on average, where our limit for passing is 35%. The 6 vacancies were off by a factor of 1.6 on average (5 too high), and the 12 solutes in cobalt by a factor of 1.6 on average (11 too low). The worst was a magnetic solute, too low by a factor of 4.9 in r²SCAN, but within a quarter in three other functionals. The main method differed from 6 less certain values, among them Ru's only two, by a factor of 2.3 on average. We found no measurement for Rh, Ir or a compound.", "host": {"formula": "NiSi", "structure": "MnP type", "space group": "Pnma (62)", "a, b and c in r²SCAN, Å": [5.112, 3.343, 5.573]}, "defects": [{"defect": "C between the sites", "the added resistivity in the dilute limit, in µΩ·cm per at.%, as a mean over directions": {"r²SCAN": 26.4, "PBEsol": 26.1, "RPBE": 26.8, "LAK": 26.9}, "the methods' range, as % of their mean": 3, "that resistivity along each axis, in r²SCAN": {"a": 22.0, "b": 28.0, "c": 29.2}, "that resistivity from the small cell, in r²SCAN": {"relaxed": 26.7}, "the relaxed defect, in r²SCAN": {"nearest atoms' distances from it, Å (and those of their sites in the perfect crystal)": ["1 Si at 1.81 (1.65)", "1 Ni at 1.90 (1.71)", "1 Si at 1.90 (1.93)", "1 Ni at 1.93 (1.53)", "1 Ni at 2.00 (1.91)", "1 Si at 2.27 (2.48)"], "largest move of a host atom, Å": 0.4, "swelling of the crystal at a fixed number of sites, Å³, from the stress": 9.1, "Bader charge, e": -2.11, "host atoms' median Bader charges, e": {"Ni": -0.52, "Si": 0.52}}, "search": {"starts": 7, "of which ended in this form": 3, "next lowest ends, in r²SCAN": [{"eV higher, in the large cell": 0.12, "nearest atoms": {"Si": 4, "Ni": 2}, "shortest distance, Å": 1.92}, {"eV higher, in the small cell": 0.82, "nearest atoms": {"Ni": 2, "Si": 3}, "shortest distance, Å": 1.83}, {"eV higher, in the small cell": 1.41, "nearest atoms": {"Si": 4, "Ni": 5}, "shortest distance, Å": 1.86}]}}, {"defect": "C bound to a vacancy on the Ni site", "the added resistivity in the dilute limit, in µΩ·cm per at.%, as a mean over directions": {"r²SCAN": 28.9, "PBEsol": 28.9, "RPBE": 29.7, "LAK": 29.5}, "the methods' range, as % of their mean": 3, "that resistivity along each axis, in r²SCAN": {"a": 26.5, "b": 25.1, "c": 35.2}, "that resistivity from the small cell, in r²SCAN": {"relaxed": 28.9, "with the host's atoms left on their sites": 32.6}, "the relaxed defect, in r²SCAN": {"nearest atoms' distances from it, Å (and those of their sites in the perfect crystal)": ["1 Si at 1.89 (2.28)", "2 Si at 1.90 (1.83)", "1 Ni at 2.00 (1.83)", "1 Si at 2.08 (2.30)"], "largest move of a host atom, Å": 0.64, "distance from the site's middle, Å": 0.91, "swelling of the crystal at a fixed number of sites, Å³, from the stress": 1.0, "Bader charge, e": -2.67, "host atoms' median Bader charges, e": {"Ni": -0.52, "Si": 0.52}}, "search": {"starts": 7, "of which ended in this form": 3, "next lowest ends, in r²SCAN": [{"eV higher, in the small cell": 0.54, "nearest atoms": {"Si": 4, "Ni": 1}, "shortest distance, Å": 1.9}, {"eV higher, in the small cell": 0.55, "nearest atoms": {"Si": 3, "Ni": 2}, "shortest distance, Å": 1.81}, {"eV higher, in the small cell": 0.59, "nearest atoms": {"Si": 3, "Ni": 1}, "shortest distance, Å": 1.85}]}}, {"defect": "C on the Si site", "the added resistivity in the dilute limit, in µΩ·cm per at.%, as a mean over directions": {"r²SCAN": 9.77, "PBEsol": 9.49, "RPBE": 9.59, "LAK": 9.81}, "the methods' range, as % of their mean": 3, "that resistivity along each axis, in r²SCAN": {"a": 7.87, "b": 11.9, "c": 9.59}, "that resistivity from the small cell, in r²SCAN": {"relaxed": 9.49, "with the host's atoms left on their sites": 6.73}, "the relaxed defect, in r²SCAN": {"nearest atoms' distances from it, Å (and those of their sites in the perfect crystal)": ["1 Ni at 1.93 (2.13)", "2 Ni at 2.04 (2.39)", "2 Ni at 2.09 (2.17)"], "largest move of a host atom, Å": 0.37, "distance from the site's middle, Å": 0.32, "swelling of the crystal at a fixed number of sites, Å³, from the stress": -5.5, "Bader charge, e": -0.76, "host atoms' median Bader charges, e": {"Ni": -0.52, "Si": 0.52}}, "search": {"starts": 7, "of which ended in this form": 7}}], "where it sits": {"about": "Each place's energy over the lowest one's, in eV, with any host atom that it replaces returned to the crystal. Vibrations are left out, and this doesn't say how much dissolves. The energies depend on the host's chemical potentials, and are given at the two outer bounds, where one of its own point defects costs nothing. A compound that forms a second phase first can stop an eV or more short of either. A functional is left out if those defects lack it, or if in it they would form by themselves. A place that is lowest at both bounds is lowest at any composition, and otherwise these don't settle it.", "at the bound that is rich in Ni": {"between the sites": {"r²SCAN": 0.9, "PBEsol": 0.92, "RPBE": 0.72}, "bound to a vacancy on the Ni site": {"r²SCAN": 1.25, "PBEsol": 1.38, "RPBE": 1.08}, "on the Si site": {"r²SCAN": 0.0, "PBEsol": 0.0, "RPBE": 0.0}}, "at the bound that is rich in Si": {"between the sites": {"r²SCAN": 1.76, "PBEsol": 1.6, "RPBE": 1.52}, "bound to a vacancy on the Ni site": {"r²SCAN": 0.0, "PBEsol": 0.0, "RPBE": 0.0}, "on the Si site": {"r²SCAN": 2.96, "PBEsol": 2.75, "RPBE": 2.67}}, "halfway between those": {"between the sites": {"r²SCAN": 0.71, "PBEsol": 0.57, "RPBE": 0.58}, "bound to a vacancy on the Ni site": {"r²SCAN": 0.0, "PBEsol": 0.0, "RPBE": 0.0}, "on the Si site": {"r²SCAN": 0.86, "PBEsol": 0.68, "RPBE": 0.8}}}, "series": ["The resistivity of C between the sites in conductors for wiring", "The resistivity of foreign atoms between the sites of NiSi", "The resistivity of C in place of an atom in conductors for wiring", "The resistivity of foreign atoms on the Ni site of NiSi", "The resistivity of foreign atoms on the Si site of NiSi"], "structures, in r²SCAN": {"crystal": {"primitive vectors, Å": [[0.0, -3.3428, 0.0], [-5.1118, 0.0, 0.0], [0.0, 0.0, -5.5733]], "atoms, Å": ["Ni -5.0729 -2.5071 -1.7332", "Ni -2.5949 -0.8357 -4.5198", "Ni -0.039 -0.8357 -3.8401", "Ni -2.517 -2.5071 -1.0535", "Si -4.1978 -2.5071 -5.1098", "Si -3.47 -0.8357 -2.3232", "Si -0.914 -0.8357 -0.4635", "Si -1.6419 -2.5071 -3.2501"], "supercell, in primitive vectors": [[-3, 2, 0], [-3, -2, 0], [3, 0, 2]]}, "C between the sites": {"place in the crystal, Å": [0.015, -0.644, -2.142], "nearest atoms, from there": ["C 0 0 0", "Si 1.8 -0.165 -0.164", "Si -0.955 -0.138 1.632", "Ni -0.084 -0.419 -1.853", "Ni 0.06 1.833 0.603", "Ni 0.002 -1.953 0.424", "Si -1.464 1.386 -1.038", "Si -1.735 -1.937 -1.127", "Ni -2.541 1.536 1.114", "Ni 2.62 1.549 1.12", "Si 0.932 1.57 2.701", "Si 0.9 -1.89 2.608", "Ni -2.547 -1.883 1.081", "Ni 2.588 -1.891 1.087", "Si 0.87 1.441 -2.957", "Ni 2.494 -0.191 -2.368", "Si -3.447 -0.159 -0.169", "Ni -2.601 -0.173 -2.375", "Ni -0.051 3.156 -1.703", "Si 1.671 3.215 -0.195", "Si 0.924 -1.954 -3.078", "Ni -0.052 -0.186 3.819", "Si -0.967 3.293 1.818", "Si 1.614 -3.551 -0.193", "Si 3.457 1.5 -1.102", "Ni -0.059 -3.529 -1.725", "Ni 2.482 -0.183 3.176"]}, "C bound to a vacancy on the Ni site": {"place in the crystal, Å": [-5.073, -2.507, -1.733], "nearest atoms, from there": ["C -0.729 0 0.549", "Si -1.08 0 -1.31", "Si 0.782 0 1.974", "Si -1.034 1.713 1.302", "Si -1.034 -1.713 1.302", "Si 1.619 -1.699 -0.618", "Si 1.619 1.699 -0.618", "Ni 2.566 0 0.625", "Ni -2.713 0 0.789", "Ni -0.02 1.816 -2.174", "Ni -0.02 -1.816 -2.174", "Ni 0 -3.321 0.007", "Ni 0 3.321 0.007", "Si 0.869 0 -3.31", "Si 3.412 0 -1.543", "Ni -0.094 -1.626 3.428", "Ni -0.094 1.626 3.428", "Si -3.508 1.646 -0.56", "Si -3.508 -1.646 -0.56", "Ni -2.546 1.529 -2.686", "Ni -2.546 -1.529 -2.686", "Si -1.686 3.315 -1.519", "Si -1.686 -3.315 -1.519", "Ni 2.457 1.645 2.744", "Ni 2.457 -1.645 2.744", "Si 0.875 3.318 2.185", "Si 0.875 -3.318 2.185"]}, "C on the Si site": {"place in the crystal, Å": [-4.198, -2.507, -5.11], "nearest atoms, from there": ["C 0.303 0 0.109", "Ni -0.836 1.354 1.117", "Ni -0.836 -1.354 1.117", "Ni 1.516 0 -1.393", "Ni 1.581 -1.588 0.59", "Ni 1.581 1.588 0.59", "Ni -0.911 0 -2.231", "Si -1.834 -1.661 -0.975", "Si -1.834 1.661 -0.975", "Si -2.595 0 1.874", "Si 2.589 0 1.911", "Si -0.017 -3.272 0.025", "Si -0.017 3.272 0.025", "Si 0.697 1.661 -2.769", "Si 0.697 -1.661 -2.769", "Si 0.725 -1.648 2.791", "Si 0.725 1.648 2.791", "Ni -0.869 0 3.391", "Ni -3.425 0 -1.525", "Si 3.269 1.66 -0.919", "Si 3.269 -1.66 -0.919", "Ni -3.493 1.672 0.572", "Ni -3.493 -1.672 0.572", "Ni 1.669 3.331 -1.509", "Ni 1.669 -3.331 -1.509", "Ni -0.878 3.353 -2.2", "Ni -0.878 -3.353 -2.2"]}}, "run_times": ["r²SCAN relaxation of the perfect crystal in our DFT code (8 atoms): 19 s on 8 vCPUs (AMD EPYC).", "r²SCAN relaxations from several starts, without symmetry, in our DFT code, 3 runs (64 to 65 atoms): 1,623 to 1,752 s each on 16 vCPUs (AMD EPYC).", "r²SCAN relaxation in our DFT code, 4 runs (192 to 193 atoms): 399 to 853 s each on 16 vCPUs (AMD EPYC).", "r²SCAN search for lower electronic states in our DFT code, 3 runs (64 to 65 atoms): 352 to 581 s each on 16 vCPUs (AMD EPYC).", "PBEsol stresses of the perfect crystal, for its volume, in our DFT code (8 atoms): 35 s on 8 vCPUs (AMD EPYC).", "PBEsol search for lower electronic states in our DFT code, 3 runs (64 to 65 atoms): 161 to 223 s each on 16 vCPUs (AMD EPYC).", "RPBE stresses of the perfect crystal, for its volume, in our DFT code (8 atoms): 35 s on 8 vCPUs (AMD EPYC).", "RPBE search for lower electronic states in our DFT code, 3 runs (64 to 65 atoms): 186 to 242 s each on 16 vCPUs (AMD EPYC).", "r²SCAN residual resistivity in our DFT code, 8 runs (64 to 193 atoms): 122 to 531 s each on 16 vCPUs (AMD EPYC).", "PBEsol residual resistivity in our DFT code, 3 runs (192 to 193 atoms): 298 to 437 s each on 16 vCPUs (AMD EPYC).", "RPBE residual resistivity in our DFT code, 3 runs (192 to 193 atoms): 307 to 605 s each on 16 vCPUs (AMD EPYC).", "LAK stresses of the perfect crystal, for its volume, in our DFT code (8 atoms): 39 s on 8 vCPUs (AMD EPYC).", "LAK residual resistivity in our DFT code, 3 runs (192 to 193 atoms): 373 to 598 s each on 16 vCPUs (AMD EPYC).", "r²SCAN single point on the perfect supercell in our DFT code, 2 runs (64 to 192 atoms): 13 to 29 s each on 16 vCPUs (AMD EPYC).", "PBEsol single point on the perfect supercell in our DFT code (192 atoms): 24 s on 16 vCPUs (AMD EPYC).", "RPBE single point on the perfect supercell in our DFT code (192 atoms): 25 s on 16 vCPUs (AMD EPYC).", "r²SCAN stresses of the perfect crystal, for its volume, in our DFT code (8 atoms): 59 s on 8 vCPUs (AMD EPYC)."]}